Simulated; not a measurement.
{"formula": "LaH3", "space_group": "Fm-3m", "property": "Seebeck coefficient against doping and temperature", "of": {"carriers": "electrons"}, "method": {"name": "Boltzmann equation at a constant relaxation time, on HSE06's bands with spin–orbit coupling, as our own script fitted them to its levels and r²SCAN's", "program": "The DFT code and BoltzTraP2 26.3.1", "known_error": "In our tests on five undoped semimetals at 300 K, it had the wrong sign in two, and missed the measured coefficients by 8 to 79 μV/K, while it gave another, Fe₂VAl, a false gap of about 1 eV. In later tests with the DFT code on ScAs and WSi₂, whose bands overlap by over 1 eV, it had the right signs, and missed their small coefficients by up to 7 μV/K. In our tests on 16 doped crystals with gaps under 1 eV in r²SCAN, it missed 66 measured coefficients by 20 μV/K in the median, and nine in ten by under 70."}, "notes": ["BoltzTraP2 interpolated the bands from 135 k-points that symmetry leaves distinct, and misses further points near the edges by about 1 meV.", "Each mass is that of one parabolic band with as many electrons and the same conductivity or Seebeck coefficient. Those are of the electrons alone, and count the undoped crystal's own among them.", "While one sign of carrier conducts, the coefficient depends on how the relaxation time changes with energy, and not on its length. The second set of values has scattering in proportion to the density of states, which in doped crystals missed measurements by more, nearly always falling short, and sometimes had the wrong sign.", "Doping only moves the Fermi level in the static crystal's bands, which is crude at 10²¹ per cm³. Phonon drag and polarons are left out, and whether the crystal can be so doped or so heated isn't calculated."], "caution": "Some of these results are doubtful; see the notes after them.", "values": {"net_doping_per_cm3": [1e+18, 1e+19, 1e+20, 1e+21], "seebeck_coefficient_microvolt_per_K": {"300 K": [-442, -336, -168, -80], "600 K": [-13, -240, -286, -144], "900 K": [-11, -72, -308, -194]}, "seebeck_coefficient_with_scattering_by_density_of_states_microvolt_per_K": {"300 K": [2, -250, -92, -36], "600 K": [222, 208, -128, -70], "900 K": [171, 179, 110, -94]}, "conductivity_over_relaxation_time_1e18_per_ohm_m_s": {"300 K": [0.065, 0.56, 5.0, 45], "600 K": [0.71, 0.8, 4.7, 44], "900 K": [2.6, 2.5, 5.0, 43]}, "undoped_seebeck_coefficient_microvolt_per_K": {"300 K": 48, "600 K": 17, "900 K": -5}, "undoped_seebeck_coefficient_with_scattering_by_density_of_states_microvolt_per_K": {"300 K": 358, "600 K": 219, "900 K": 170}, "undoped_conductivity_over_relaxation_time_1e18_per_ohm_m_s": {"300 K": 0.035, "600 K": 0.73, "900 K": 2.6}, "undoped_carriers_of_each_sign_per_cm3": {"300 K": 2.2e+17, "600 K": 4.9e+18, "900 K": 1.8e+19}, "fermi_level_above_the_conduction_band_bottom_eV": {"300 K": [-0.09, -0.03, 0.04, 0.18], "600 K": [-0.17, -0.13, -0.01, 0.16], "900 K": [-0.22, -0.2, -0.09, 0.13]}, "conductivity_mass_in_electron_masses": {"300 K": [0.49, 0.5, 0.56, 0.63], "600 K": [0.59, 0.59, 0.6, 0.64], "900 K": [0.63, 0.63, 0.63, 0.66]}, "seebeck_mass_in_electron_masses": {"300 K": [1.3, 1.4, 1.6, 2.8], "600 K": [2.1, 2.1, 2.2, 2.9], "900 K": [2.6, 2.6, 2.7, 3.0]}, "highest_power_factor_over_relaxation_time_1e10_W_per_m_K2_s": {"300 K": 28, "600 K": 91, "900 K": 160}, "doping_at_that_power_factor_per_cm3": {"300 K": 1e+21, "600 K": 1e+21, "900 K": 1e+21}, "seebeck_coefficient_at_that_power_factor_microvolt_per_K": {"300 K": -80, "600 K": -144, "900 K": -194}, "with_a_coefficient_of_at_least_100_microvolt_per_K": {"highest_power_factor_over_relaxation_time_1e10_W_per_m_K2_s": {"300 K": 25}, "doping_at_that_power_factor_per_cm3": {"300 K": 6e+20}, "seebeck_coefficient_at_that_power_factor_microvolt_per_K": {"300 K": -100}}, "gap_of_these_bands_eV": 0.21}, "structure": {"cell": {"a": 5.572}, "sites": [["La", "4a", 0, 0, 0], ["H", "4b", 0.5, 0.5, 0.5], ["H", "8c", 0.25, 0.25, 0.25]], "relaxed_in": "r²SCAN", "starting_structure": "a calculated one from the Materials Project"}, "ground_state": {"method": "r²SCAN", "program": "dft", "energy_above_hull_meV_per_atom": 0, "magnetic_order": "none"}, "notes_on_the_results": {"notes": ["The bands are r²SCAN's, corrected by a fit to HSE06's own levels at 64 k-points. Near the edges the fit misses a point that is left out of it by about 3 meV, on average.", "The bands have a gap of 0.21 eV, against a gap of 0.09 eV in r²SCAN with spin–orbit coupling. HSE06 places f bands only roughly, so these results would be unreliable if the narrow f bands of La lay near a band edge, which this calculation doesn't tell.", "Within 0.3 eV of their bottom, the conduction bands have minima at L (4 valleys), at L (4 valleys, 0.11 eV higher) and at Γ (one valley, shared by 2 bands, 0.19 eV higher). Valleys with a barrier of under 15 meV between them count as one.", "The undoped crystal's own electrons and holes change the coefficient by 10 μV/K or more up to 10¹⁸ per cm³ at 300 K, up to 10¹⁹ at 600 K and up to 10²⁰ at 900 K, and the second set's often at heavier doping and lower temperature too. Those values hang on the gap, and on giving electrons and holes the same relaxation time.", "The undoped values hang on the gap, and the coefficient above all on the assumption that electrons and holes have the same relaxation time. At 900 K the two sets disagree even in its sign, so the bands alone don't settle it.", "The highest power factor is sought among the dopings of 10¹⁷ to 10²¹ per cm³ that give the coefficient the carriers' own sign, and leave the Fermi level within 0.5 eV of the gap. At 300, 600 and 900 K it is still rising at one of those limits. At 300 K its coefficient is under 100 μV/K in size, so the carriers' own conduction of heat would leave a poor thermoelectric.", "The remaining notes are on the crystal's structure and ground state.", "In r²SCAN, a gap as narrow as this crystal's is often half the real one, or less."]}, "run_times": {"this_property": ["r²SCAN+SOC single point with band energies, 4 runs (4 atoms, 432 k-points): from 5 s (bands at 16 k-points) to 8 s (bands at 85 k-points) on 4 vCPUs (AMD EPYC), summing to 25 s.", "Gaussian-process model of a hybrid's correction to the bands, 3 runs: 1 to 2 s each on 4 vCPUs (AMD EPYC), summing to 4 s.", "HSE06+SOC single point with band energies, 2 runs (4 atoms, 6×6×6 k-mesh, light settings): 11 s (bands at 20 k-points) and 18 s (bands at 28 k-points) on 16 vCPUs (AMD EPYC).", "BoltzTraP2, band interpolation and Boltzmann transport (4 atoms, 4 bands, 135 irreducible k-points): 7 s on 4 vCPUs (AMD EPYC).", "BoltzTraP2, band interpolation and search for valleys (4 atoms, 4 bands, 135 irreducible k-points): 5 s on 4 vCPUs (AMD EPYC).", "Together these used 10 vCPU-minutes."]}}